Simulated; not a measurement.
{"formula": "TiTa2Ir3", "space_group": "Cmmm", "property": "orbital make-up of the electronic states", "method": {"name": "r²SCAN, with Löwdin's projections of the states", "program": "our DFT code", "known_error": "In our tests on 61 crystals, our DFT code and VASP agreed within 0.05 eV on a centre and 1 point on a share nine times in ten, but another choice of orbitals often changes a share by 10 to 60% of itself, and typically moves a centre by 0.1 eV, or by 0.3 for an early metal's d and 0.7 for a metal's p."}, "notes": ["Our DFT code projects the states on free atoms' orbitals, made orthogonal by Löwdin's method, and our own script averages over energy, so counts and shares are approximate.", "A shell's centre is the mean energy of the middle 80% of its filled states, over all its element's atoms, and its marks are the means around their 10% and 90% points. Its count includes its share of the bonds, so a formally empty shell has one too.", "Energies are from the Fermi level, and states are counted down to −12 eV, or −17 for Ti 3d and Ta 5d. A shell may have gaps between its marks, so its centre is a mean and needn't be a level. Weight in a distant band can pull a mark far out, and the centre too.", "Densities of states are of both spins, and are converged to about 5%, except beside narrow peaks and in dips. Those at the Fermi level are averaged over about 0.1 eV, so beside a steep edge they take in its tail.", "The rest of the states lies in shells that aren't named, such as most elements' outer s, or in no orbital, as between the atoms. Most metals' empty p shells aren't projected on, so their neighbours' counts and shares take in part of that weight.", "These states are calculated without spin–orbit coupling, which would split Ir 5d and Ta 5d."], "values": {"filled_shells": {"Ti 3d": {"electrons_per_atom": 2.8, "centre_eV": -2.73, "lower_mark_eV": -5.5, "upper_mark_eV": -0.3}, "Ta 5d": {"electrons_per_atom": 3.9, "centre_eV": -3.11, "lower_mark_eV": -5.9, "upper_mark_eV": -0.5}, "Ir 5d": {"electrons_per_atom": 7.9, "centre_eV": -3.59, "lower_mark_eV": -5.6, "upper_mark_eV": -1.5}}, "states_at_the_fermi_level_per_eV_per_atom": 0.64, "mean_states_per_eV_per_atom_in_ranges_from_the_fermi_level": {"−1.5 to 0 eV": 0.71, "−0.3 to 0 eV": 0.68, "0 to 0.3 eV": 0.71, "0 to 1.5 eV": 0.73}, "shares_at_the_fermi_level_percent": {"Ta 5d": 36, "Ti 3d": 29, "Ir 5d": 25, "the rest": 10}, "states_at_the_fermi_level_per_eV_per_atom_of_its_element": {"Ti 3d": 1.11, "Ta 5d": 0.7, "Ir 5d": 0.32}}, "structure": {"cell": {"a": 4.095, "b": 12.273, "c": 7.422}, "sites": [["Ti", "4i", 0, 0.3304, 0], ["Ta", "2a", 0, 0, 0], ["Ta", "2d", 0, 0, 0.5], ["Ta", "4j", 0, 0.3339, 0.5], ["Ir", "4l", 0, 0.5, 0.2375], ["Ir", "8n", 0, 0.167, 0.2379]], "relaxed_in": "r²SCAN", "starting_structure": "a calculated one from the Alexandria database"}, "ground_state": {"method": "r²SCAN", "program": "our DFT code", "energy_above_hull_meV_per_atom": 26, "magnetic_order": "none"}, "notes_on_the_results": {"notes": ["Within 1.5 eV of the Fermi level the density of states, per eV and atom and averaged over about 0.1 eV, is highest (1.10) at the upper end of that range. Within 1.5 eV of the Fermi level it is lowest (0.57) at +0.90 eV."]}, "run_times": {"this_property": ["Our DFT code, r²SCAN single point with density of states (12 atoms, 405 k-points, 2,601-point k-mesh for the density of states): 41 s on 16 vCPUs (AMD EPYC)."]}}